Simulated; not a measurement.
{"formula": "Ba3SiI2", "space_group": "Fddd", "property": "surface energy and band edges", "of": {"face": "(0 1 0)", "termination": "Ba, with BaSiI2 at 0.25 Å beneath it as cut"}, "method": {"name": "r²SCAN+rVV10 on a slab, with HSE06 for the band edges that are marked so", "program": "dft", "known_error": "In our tests on ten faces, ionisation energies were on average 0.4 eV off in HSE06 and 0.8 in r²SCAN, and up to 1.1 and 1.7 too low (MgO), and seven faces' affinities 0.3 and 0.4 eV off on average, and up to 0.9 and 1.2; the surface energy is untested."}, "notes": ["The cut breaks 5.4 Ba–I (3.54 to 3.79 Å) and 2.7 Ba–Si (3.27 Å) bonds per nm², for the two new faces together.", "The slab is bare and stoichiometric. A learned potential (PET-OMat) chose its cut and starting positions, from which r²SCAN+rVV10 relaxed it, with its middle held. A reconstruction may have been missed.", "The values leave out spin–orbit coupling."], "caution": "The crystal's structure or ground state is in some doubt; see the notes after the results.", "structure": {"origin_choice": 2, "cell": {"a": 10.042, "b": 14.042, "c": 29.523}, "sites": [["Ba", "16e", 0.3347, 0.125, 0.125], ["Ba", "32h", 0.1099, 0.357, 0.2158], ["Si", "16g", 0.125, 0.125, 0.0408], ["I", "16g", 0.125, 0.125, 0.3789], ["I", "16g", 0.125, 0.125, 0.5479]], "relaxed_in": "r²SCAN+rVV10", "starting_structure": "a measured one from the Crystallography Open Database", "slab": {"atoms": 72, "thickness_A": 21.1, "surface_cell": {"a": 10.04, "b": 15.59, "gamma": 108.8}}}, "values": {"surface_energy_J_per_m2": 0.37, "ionisation_energy_eV": 2.56, "electron_affinity_eV": 2.28, "ionisation_energy_hse06_eV": 2.69, "electron_affinity_hse06_eV": 2.11, "gap_at_face_eV": 0.28, "tensile_surface_stress_averaged_over_directions_N_per_m": 0.3, "outer_atoms_move_out_from_slab_middle_A": {"Ba": -0.22}}, "ground_state": {"method": "r²SCAN+rVV10", "program": "dft", "energy_above_hull_meV_per_atom": 0, "magnetic_order": "none"}, "notes_on_the_results": {"notes": ["The remaining notes are on the crystal's structure and ground state.", "The ground state's band edges weren't searched for again with spin–orbit coupling, so its gap with that may be too wide.", "In r²SCAN+rVV10, a gap as narrow as this crystal's is often half the real one, or less."]}, "run_times": {"this_property": ["The learned potential PET-OMat, first guess at the structure, which DFT may not use (24 atoms): 8 s on 4 vCPUs (AMD EPYC).", "The learned potential PET-OMat, screening and relaxations of candidate slabs, 3 runs (at most 128 atoms): from 56 s (1 face) to 5.1 min (14 faces) on 16 vCPUs (AMD EPYC), summing to 8.4 min.", "r²SCAN+rVV10 relaxation in a fixed cell, 6 runs (cell with vacuum): from 32 s (24 atoms, 9 k-points, 5 steps) to 1.8 min (72 atoms, 6 k-points, 6 steps) on 16 vCPUs (AMD EPYC), summing to 6.9 min.", "r²SCAN+rVV10 single point, 14 runs: from 16 s (24 atoms, 16 k-points, cell with vacuum) to 3.0 min (48 atoms, 49 k-points, cell with vacuum) on 16 vCPUs, summing to 13 min.", "r²SCAN+rVV10 single point (24 atoms, 4 k-points, cell with vacuum): 15 s on 4 vCPUs (AMD EPYC).", "r²SCAN+rVV10 single point with band energies, 4 runs: from 14 s (24 atoms, 25 k-points, bands at 1 k-point) to 3.5 min (72 atoms, 8 k-points, bands at 17 k-points, cell with vacuum) on 16 vCPUs, summing to 8.1 min.", "HSE06 single point with band energies, 2 runs (24 atoms, 9 k-points): 25 s (bands at 3 k-points) and 28 s (bands at 4 k-points) on 32 vCPUs (AMD EPYC).", "HSE06 single point, 3 runs (4 k-points, cell with vacuum): from 49 s (24 atoms) to 3.5 min (48 atoms) on 16 vCPUs (AMD EPYC), summing to 7.8 min.", "Together these used 12 vCPU-hours.", "These runs were for 4 cuts of its faces together."]}}